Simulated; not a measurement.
{"formula": "C24H40O2", "space_group": "P-1", "property": "relaxed structure and formation energy", "method": {"name": "r²SCAN+rVV10", "program": "dft", "known_error": "On molecular and organic crystals with hydrogen in our tests, none with a Hubbard U, it put 14 formation energies 0.1 eV per atom below their measured enthalpies, and made volumes 5% too small, on average. Its competing phases and elements may have used any of our builds. Put on one zero, their energies agreed within 0.13 meV per atom in nine of ten, but about one magnetic run in fifty ended in another state."}, "notes": ["The hull is built from a list of measured and predicted phases of these elements, in the same method. Most of those were relaxed by a learned potential and then loosely by DFT, which in a few left the potential's cell as it was.", "The formation energy leaves out zero-point energy, which matters with so much hydrogen.", "The cohesive energy is relative to free atoms, and not to free molecules.", "An organic compound can lie far above the hull and still keep, since its bonds change only over high barriers.", "The groups are judged by their atoms' distances, and leave out bonds to metals.", "A label such as C1 counts that element's sites, in the structure's order.", "The formation energy is relative to graphite, H₂ molecules and O₂ molecules.", "Our list of phases has no other structure of this formula, so none was compared.", "In a crystal of molecules, the gap in r²SCAN+rVV10 was typically 35 to 45% narrower than by G₀W₀ in our tests."], "values": {"formation_energy_eV_per_atom": -0.137, "energy_above_hull_meV_per_atom": 135, "cohesive_energy_eV_per_atom": 4.44, "band_gap_eV": 4.4, "gap_is_direct": true, "least_direct_gap_eV": 4.4, "density_g_per_cm3": 1.19, "volume_Å3_per_atom": 7.64, "magnetic_order": "none", "covalent_groups_of_non_metals_per_formula_unit": {"C24H40O2": 1}, "dimensions_of_bonding": 0, "is_polar": false, "nearest_neighbours_Å": {"C–H": 1.09, "C–C": 1.35, "C–O": 1.36}, "neighbours": {"C1 and C10": "4 C at 1.49 to 1.55 Å", "C2": "1 O at 1.47 Å and 3 C (1 at 1.50, 1 at 1.55 and 1 at 1.56 Å)", "C3, C6, C8, C9, C11 and C12": "3 H at 1.09 Å and 1 C at 1.53 to 1.54 Å", "C4": "2 H at 1.09 Å (109° apart) and 2 C at 1.53 and 1.56 Å (C–C–C 86°)", "C5": "3 C (1 at 1.35, 1 at 1.49 and 1 at 1.53 Å)", "C7": "2 C at 1.35 and 1.50 Å and 1 O at 1.36 Å", "H1, H2, H3, H4, H5, H6, H7, H8, H9, H10, H11, H12, H13, H14, H15, H16, H17, H18, H19 and H20": "1 C at 1.09 Å", "O": "2 C at 1.36 and 1.47 Å (106° apart)"}, "lowest_mixture_of_other_formulas": [{"formula": "CH4", "space_group": "I-43m", "share_of_atoms": 0.682, "formation_energy_eV_per_atom": -0.258, "structure_is_from": "the Materials Project"}, {"formula": "C", "share_of_atoms": 0.227}, {"formula": "H2O", "space_group": "R-3", "share_of_atoms": 0.091, "formation_energy_eV_per_atom": -1.067, "structure_is_from": "the Materials Project"}], "energy_above_that_mixture_meV_per_atom": 135}, "structure": {"cell": {"a": 5.653, "b": 9.125, "c": 10.093, "alpha": 97.13, "beta": 96.29, "gamma": 100.02}, "sites": [["C", "2i", 0.0115, 0.2793, 0.1384], ["C", "2i", 0.0634, 0.5695, 0.8863], ["C", "2i", 0.0834, 0.8613, 0.3873], ["C", "2i", 0.1187, 0.4755, 0.7575], ["C", "2i", 0.1145, 0.6335, 0.2333], ["C", "2i", 0.1278, 0.2128, 0.0204], ["C", "2i", 0.1326, 0.5635, 0.1104], ["C", "2i", 0.2147, 0.8311, 0.8425], ["C", "2i", 0.199, 0.3002, 0.2644], ["C", "2i", 0.2551, 0.7646, 0.3303], ["C", "2i", 0.3871, 0.7047, 0.4475], ["C", "2i", 0.4409, 0.8604, 0.2616], ["H", "2i", 0.0134, 0.0919, 0.6919], ["H", "2i", -0.0005, 0.1802, 0.9284], ["H", "2i", 0.051, 0.204, 0.5621], ["H", "2i", 0.1351, 0.5314, 0.6682], ["H", "2i", 0.1351, 0.3472, 0.3557], ["H", "2i", 0.1674, 0.9397, 0.8284], ["H", "2i", 0.1861, 0.9549, 0.461], ["H", "2i", 0.1917, 0.1121, 0.0459], ["H", "2i", 0.2804, 0.4278, 0.7806], ["H", "2i", 0.2382, 0.1899, 0.2798], ["H", "2i", 0.2935, 0.7906, 0.754], ["H", "2i", 0.2838, 0.2921, 0.0005], ["H", "2i", 0.2584, 0.6337, 0.497], ["H", "2i", 0.3533, 0.8487, 0.9301], ["H", "2i", 0.3687, 0.3722, 0.2525], ["H", "2i", 0.3532, 0.9118, 0.1824], ["H", "2i", 0.439, 0.2067, 0.7842], ["H", "2i", 0.4853, 0.7982, 0.5228], ["H", "2i", 0.4477, 0.0491, 0.6647], ["H", "2i", 0.5165, 0.6377, 0.4124], ["O", "2i", 0.2507, 0.5967, 1.0046]], "relaxed_in": "r²SCAN+rVV10", "before_relaxation": {"source": "a measured one from the Crystallography Open Database", "space_group": "P-1", "cell": {"a": 5.843, "b": 9.383, "c": 10.126, "alpha": 97.21, "beta": 96.01, "gamma": 100.7}, "sites": [["C", "2i", 0.0229, 0.2855, 0.1387], ["C", "2i", 0.054, 0.5686, 0.885], ["C", "2i", 0.0855, 0.8568, 0.382], ["C", "2i", 0.1042, 0.4769, 0.7554], ["C", "2i", 0.1187, 0.6331, 0.231], ["C", "2i", 0.132, 0.2211, 0.0193], ["C", "2i", 0.1321, 0.5639, 0.109], ["C", "2i", 0.1937, 0.8245, 0.8388], ["C", "2i", 0.2097, 0.3097, 0.2623], ["C", "2i", 0.2547, 0.7647, 0.3265], ["C", "2i", 0.385, 0.7101, 0.4436], ["C", "2i", 0.4333, 0.8582, 0.2561], ["H", "2i", 0.0003, 0.1089, 0.6921], ["H", "2i", 0.0136, 0.1952, 0.9396], ["H", "2i", 0.0263, 0.2032, 0.5714], ["H", "2i", 0.0931, 0.5253, 0.6742], ["H", "2i", 0.1468, 0.3501, 0.3416], ["H", "2i", 0.1485, 0.9174, 0.8245], ["H", "2i", 0.1749, 0.9414, 0.4451], ["H", "2i", 0.1876, 0.1332, 0.0403], ["H", "2i", 0.2506, 0.4384, 0.7666], ["H", "2i", 0.2518, 0.2159, 0.2764], ["H", "2i", 0.2582, 0.7851, 0.7597], ["H", "2i", 0.2646, 0.294, 0.0018], ["H", "2i", 0.2717, 0.6468, 0.4867], ["H", "2i", 0.3128, 0.8412, 0.9178], ["H", "2i", 0.3497, 0.3785, 0.2477], ["H", "2i", 0.3501, 0.899, 0.1854], ["H", "2i", 0.4654, 0.2029, 0.7839], ["H", "2i", 0.4683, 0.7942, 0.5093], ["H", "2i", 0.4705, 0.0617, 0.6785], ["H", "2i", 0.4983, 0.6543, 0.4097], ["O", "2i", 0.2414, 0.5972, 0.9998]]}}, "measured": ["Measured at 170 K: a = 5.843 Å, b = 9.383 Å, c = 10.126 Å, α = 97.21°, β = 96.01° and γ = 100.70° (Sorensen et al., Acta Crystallographica E, 2013; COD 2237437). The relaxed volume is 6.0% smaller. In the measured cell, the relaxed fractional coordinates put every atom but H within 0.13 Å of its measured place, and every H within 0.26 Å. A measured place of H is often rough, above all where it was found with X-rays, which hardly see H and put it too near the atom that it is bonded to."], "notes_on_the_results": {"notes": ["DFT reaches this structure both by itself and after a learned potential has taken the relaxation's first steps. No distortion of lower symmetry was looked for, except any that an order of spins or orbitals brings, so the crystal may be unstable against one.", "Its volume ends 6% smaller than in the measured structure from which it began. The calculation leaves out thermal and zero-point expansion.", "The strongest bonds, judged by their lengths, form separate C₂₄H₄₀O₂ groups, and the shortest contact between those is H–H at 2.19 Å. Between atoms other than H it is C–C at 3.48 Å.", "No moments survive from a start with parallel spins.", "The band gap is direct, at the zone-boundary point k = (0.5, 0, −0.5). Here k is in the reciprocal axes of the conventional cell."]}, "run_times": {"relaxation_and_ground_state": ["The learned potential PET-MAD, first guess at the structure, which DFT may not use (66 atoms): 86 s on 4 vCPUs (AMD EPYC).", "r²SCAN+rVV10 single point, 2 runs (66 atoms, 16 k-points, spin-polarised): 13 s each on 16 vCPUs (AMD EPYC).", "r²SCAN+rVV10 relaxation, 4 runs (66 atoms): from 16 s (16 k-points, 7 steps) to 28 s (84 k-points, 2 steps) on 16 vCPUs (AMD EPYC), summing to 91 s.", "r²SCAN+rVV10 single point with band energies, 2 runs (66 atoms, 20 k-points): 16 s (bands at 41 k-points) and 21 s (bands at 82 k-points) on 16 vCPUs (AMD EPYC).", "Together these used 47 vCPU-minutes."]}}